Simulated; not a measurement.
{"formula": "Zr2NiGa2", "space_group": "C2/m", "property": "relaxed structure and formation energy", "method": {"name": "r²SCAN", "program": "dft", "known_error": "On magnetic metals in our tests, it missed measured formation enthalpies by 0.08 eV per atom and volumes by 2% on average. Its competing phases and elements may have used any of our builds. Put on one zero, their energies agreed within 0.13 meV per atom in nine of ten, but about one magnetic run in fifty ended in another state."}, "notes": ["A learned potential took the relaxation's first steps, and DFT finished it. No distortion of lower symmetry was looked for, except any that an order of spins or orbitals brings, so the crystal may be unstable against one.", "The hull is built from a list of measured and predicted phases of these elements, in the same method. Most of those were relaxed by a learned potential and then loosely by DFT, which in a few left the potential's cell as it was.", "In our tests the cohesive energies of 22 transition metals missed by 0.4 eV per atom on average, and a compound carries its elements' errors in proportion.", "The states at the Fermi level are averaged over about 0.1 eV.", "A label such as Zr1 counts that element's sites, in the structure's order.", "The formation energy is relative to ω-Zr (lower in r²SCAN than its usual form), ferromagnetic fcc Ni and α-Ga.", "Our list of phases has no other structure of this formula, so none was compared."], "caution": "Some of these results are doubtful; see the notes after them.", "structure": {"cell": {"a": 9.947, "b": 4.004, "c": 9.685, "beta": 116.93}, "sites": [["Zr", "4i", 0.0011, 0, 0.3253], ["Zr", "4i", 0.1854, 0, 0.1091], ["Ni", "4i", 0.2807, 0, 0.6591], ["Ga", "4i", 0.3512, 0, 0.4405], ["Ga", "4i", 0.4744, 0, 0.1169]], "relaxed_in": "r²SCAN", "before_relaxation": {"source": "a calculated one from the Alexandria database", "space_group": "C2/m", "cell": {"a": 10.016, "b": 4.026, "c": 9.748, "beta": 116.87}, "sites": [["Zr", "4i", 0.0009, 0, 0.3247], ["Zr", "4i", 0.1853, 0, 0.1088], ["Ni", "4i", 0.2823, 0, 0.6587], ["Ga", "4i", 0.3521, 0, 0.4395], ["Ga", "4i", 0.4722, 0, 0.1161]]}}, "values": {"formation_energy_eV_per_atom": -0.653, "energy_above_hull_meV_per_atom": 51, "cohesive_energy_eV_per_atom": 5.0, "band_gap_eV": 0.0, "states_at_fermi_level_per_eV_per_atom": 0.75, "unenhanced_sommerfeld_coefficient_mJ_per_K2_per_mol_of_atoms": 1.78, "density_g_per_cm3": 7.35, "volume_Å3_per_atom": 17.19, "magnetic_order": "ferromagnetic", "kind_of_order_is_decided_in_this_method": false, "net_moment_μB_per_formula_unit": 0.5, "dimensions_of_bonding": 3, "is_polar": false, "nearest_neighbours_Å": {"Ni–Ga": 2.35, "Zr–Ga": 2.77}, "neighbours": {"Zr1": "7 Ga at 2.77 to 3.14 Å, 4 Ni (1 at 2.88, 2 at 2.91 and 1 at 3.17 Å) and 5 Zr at 3.35 to 3.75 Å", "Zr2": "6 Ga at 2.84 to 2.93 Å, 2 Ni at 2.91 Å and 7 Zr at 3.32 to 3.75 Å", "Ni": "4 Ga (2 at 2.35, 1 at 2.42 and 1 at 2.51 Å) and 6 Zr (1 at 2.88, 4 at 2.91 and 1 at 3.17 Å)", "Ga1": "3 Ni (2 at 2.35 and 1 at 2.51 Å), 1 Ga at 2.65 Å and 6 Zr at 2.87 to 3.14 Å", "Ga2": "1 Ni at 2.42 Å, 1 Ga at 2.54 Å and 7 Zr at 2.77 to 2.93 Å"}, "shortest_distances_of_other_pairs_Å": {"Ni–Ni": 3.49}, "lowest_mixture_of_other_formulas": [{"formula": "ZrNiGa", "space_group": "P-62m", "share_of_atoms": 0.6, "formation_energy_eV_per_atom": -0.691, "structure_is_from": "the Materials Project"}, {"formula": "ZrGa", "space_group": "I4_1/amd", "share_of_atoms": 0.4, "formation_energy_eV_per_atom": -0.724, "structure_is_from": "the Materials Project"}], "energy_above_that_mixture_meV_per_atom": 51}, "notes_on_the_results": {"notes": ["The magnetic order is undecided, since the lowest states are too close to rank with confidence. DFT often gives a metal weak moments that the real one lacks, so this one's may not be real."]}, "run_times": {"relaxation_and_ground_state": ["The learned potential PET-OMat, first guess at the structure, which DFT may not use (10 atoms): 9 s on 4 vCPUs (AMD EPYC).", "r²SCAN single point, 2 runs (10 atoms): 18 s (64 k-points, spin-polarised) and 18 s (240 k-points, light settings) on 4 vCPUs (Intel Xeon).", "r²SCAN single point, 13 runs: from 13 s (10 atoms, 240 k-points, spin-polarised, light settings) to 96 s (20 atoms, 120 k-points, spin-polarised, light settings) on 16 vCPUs (Intel Xeon), summing to 9.1 min.", "r²SCAN relaxation, 2 runs (10 atoms, 240 k-points): 37 s (6 steps) and 46 s (spin-polarised, 8 steps) on 16 vCPUs (Intel Xeon).", "r²SCAN single point with band energies (10 atoms, 540 k-points, bands at 346 k-points, spin-polarised): 98 s on 16 vCPUs (Intel Xeon).", "Together these used 3.3 vCPU-hours."]}}